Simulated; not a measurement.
{"material": "GaN with Lu on 33.3% of the cation sites, as a (0001) film at +1% biaxial strain", "wanted": "its permittivity, stiffness and piezoelectric constants", "series": ["GaN with 16 X on cation sites, in a cell of 48 formula units, as a film at +1% strain: the element X changes", "GaN with n Lu on cation sites, in a cell of 48 formula units, as a film at +1% strain: the number n changes", "GaN with 16 Lu on cation sites, in a cell of 48 formula units, as a film: the strain changes"], "method": "Plane-wave PAW DFT in our DFT code, at 0 K, in a neutral periodic cell of 48 formula units, Ga32Lu16N48, with a smooth cutoff centred at 570 eV (510 in HSE06). Structures were searched with the learned potential PET-MAD, and relaxed on the forces of r²SCAN+rVV10. The cations are in one fixed quasi-random arrangement. The film is a bulk cell with no surfaces, whose plane is held at this strain from the same composition's stress-free wurtzite phase (positive is tensile). Its height is free. Values in r²SCAN, PBEsol and LDA are each relaxed again in that functional, on its own lattice. Gaps are between the last filled and the first empty level on four k-points that include Γ, after a search for lower electronic states, and HSE06's are on the r²SCAN+rVV10 structures. Optical permittivities and Born charges are by perturbation theory, on k-points that our DFT code refines. The ions' harmonic response, the stiffness and the Berry phases are by finite differences on a shifted 2×2×2 k-mesh.", "definitions": "Permittivities are relative and at fixed strain, stiffnesses are at fixed field, and piezoelectric constants are the proper ones. All are those of one domain, with no part from moving walls, hopping defects or a change of phase. Axis 3 is c, from a cation to the anion that it bonds along c, and the tensors are averaged about it. d33f = e33/C33 and e31f = e31 − e33·C13/C33 are a clamped film's, kt² = e33²/(e33² + ε₀·ε33·C33), and the sound speed is the longitudinal one at open circuit. Stiffnesses are the slopes of the stress in the strained state, and C13 is that of σ3. The effective polar frequency is that at which one vibration with all the Born charges' strength would give the ions' part of the permittivity. The shifts are means along axis 3, for a field or a strain along it, and linearity is tested only there. Coordinations are Hoppe's effective ones.", "known_errors": ["Mean errors of r²SCAN+rVV10 against measurements at room temperature, with marks that were set beforehand: undoped wurtzites' stiffness, 5% on 15 values (mark 10%); undoped wurtzites' piezoelectric constants, 17% on 6 values (mark 20%); undoped wurtzites' static permittivity, 8% on 5 values (mark 15%); d33 in wurtzite alloys other than AlScN, 57% on 4 values (mark 30%), which misses; their gain in d33, 37% on 6 changes with doping (mark 50%); wurtzites' optical permittivity, 12% on 11 values (mark 10%) and 37% on 5 changes with doping (mark 50%), which misses.", "For GaN alone, the sizes were off by these amounts: static permittivity +0 to +1% (2 values); stiffness −2 to +5% (5 values); optical permittivity +1% (1 value).", "Most alloys' measured values are films' or resonators', and laboratories differ by up to about half, so that error may not all be the method's. Strained films, GaN's piezoelectric constants and hosts other than AlN, GaN and ZnO weren't checked against measurements.", "Against denser k-meshes, in three alloys, the semilocal permittivities, stiffnesses and e33 moved by 0.2% at most, and the shears' e by under 2%.", "In 8 polar cells VASP, along our DFT code's patterns of shifts, differed on average by 12.6% in the ions' part of ε33, 1.2% in e33 and 0.3% in C33.", "In 12 nitride alloys, the standard deviation between two or three quasi-random arrangements was 0 to 8% in e33, 1 to 12% in d33f and 0 to 5% in ε33."], "phases": {"wurtzite": {"static_permittivity_33": {"r²SCAN+rVV10": 13.66, "r²SCAN": 13.69, "PBEsol": 14.41, "LDA": 13.96}, "static_permittivity_11": {"r²SCAN+rVV10": 10.68, "r²SCAN": 10.76, "PBEsol": 11.28, "LDA": 10.93}, "optical_permittivity_33": {"r²SCAN+rVV10": 5.98, "r²SCAN": 5.95, "PBEsol": 6.57, "LDA": 6.43}, "optical_permittivity_11": {"r²SCAN+rVV10": 5.86, "r²SCAN": 5.83, "PBEsol": 6.38, "LDA": 6.28}, "e33_C_per_m2": {"r²SCAN+rVV10": 2.05, "r²SCAN": 1.96, "PBEsol": 2.03, "LDA": 2.12}, "e31_C_per_m2": {"r²SCAN+rVV10": -0.56, "r²SCAN": -0.52, "PBEsol": -0.54, "LDA": -0.57}, "e15_C_per_m2": {"r²SCAN+rVV10": -0.23, "r²SCAN": -0.2, "PBEsol": -0.22, "LDA": -0.24}, "d33f_pm_per_V": {"r²SCAN+rVV10": 9.77, "r²SCAN": 9.35, "PBEsol": 10.29, "LDA": 10.13}, "e31f_C_per_m2": {"r²SCAN+rVV10": -1.72, "r²SCAN": -1.59, "PBEsol": -1.69, "LDA": -1.81}, "thickness_coupling_kt2_percent": {"r²SCAN+rVV10": 14.2, "r²SCAN": 13.1, "PBEsol": 14.1, "LDA": 14.8}, "C33_GPa": {"r²SCAN+rVV10": 210, "r²SCAN": 209, "PBEsol": 197, "LDA": 209}, "C11_GPa": {"r²SCAN+rVV10": 253, "r²SCAN": 251, "PBEsol": 241, "LDA": 257}, "C12_GPa": {"r²SCAN+rVV10": 128, "r²SCAN": 123, "PBEsol": 121, "LDA": 132}, "C13_GPa": {"r²SCAN+rVV10": 118, "r²SCAN": 114, "PBEsol": 113, "LDA": 122}, "C44_GPa": {"r²SCAN+rVV10": 76, "r²SCAN": 76, "PBEsol": 71, "LDA": 75}, "sound_speed_along_c_km_per_s": {"r²SCAN+rVV10": 5.67, "r²SCAN": 5.65, "PBEsol": 5.49, "LDA": 5.6}, "gap_eV": {"r²SCAN+rVV10": 2.27, "r²SCAN": 2.28, "PBEsol": 1.85, "LDA": 2.05, "HSE06": 3.07}, "lattice_constants_A": {"r²SCAN+rVV10": [3.391, 5.205], "r²SCAN": [3.399, 5.224], "PBEsol": [3.393, 5.208], "LDA": [3.36, 5.157]}, "what_explains_them_in_r²SCAN+rVV10": {"c_over_a": 1.535, "mean_u": 0.3924, "least_and_most_buckling_of_a_column_A": [0.35, 0.67], "volume_per_cation_site_A3": 25.92, "density_g_per_cm3": 7.611, "by_element": {"Ga": {"coordination": 4.0, "bond_A": 1.976, "bader_charge_e": 1.62, "born_charge_11_33_e": [2.73, 2.81], "shift_against_N_pm_per_MV_per_cm": 0.3, "shift_against_N_pm_per_percent_of_strain": 0.94}, "Lu": {"coordination": 4.0, "bond_A": 2.177, "bader_charge_e": 1.95, "born_charge_11_33_e": [2.83, 3.25], "shift_against_N_pm_per_MV_per_cm": 0.48, "shift_against_N_pm_per_percent_of_strain": 2.51}, "N": {"coordination": 3.7, "bond_A": 2.02, "bader_charge_e": -1.73, "born_charge_11_33_e": [-2.77, -2.95]}}, "mean_stress_in_the_plane_GPa": 2.6, "effective_polar_frequency_11_33_per_cm": [499, 422], "ions'_part_of_the_permittivity_33": {"linear": 7.68, "between fields of ±1 MV/cm": 7.69}, "with_the_ions_clamped": {"e33_C_per_m2": -0.73, "C33_GPa": 345}, "ions'_part_of_e33_C_per_m2": {"linear": 2.78, "between strains of ±0.5%": 2.78}}}}, "changes": {"from": "GaN with Lu on 33.3% of the cation sites, as a (0001) film at 0% biaxial strain", "the wurtzite phase's static permittivity along c": {"r²SCAN+rVV10": 0.72, "r²SCAN": 0.71, "PBEsol": 0.79, "LDA": 0.77, "methods_agree_on_the_sign": "yes"}, "the wurtzite phase's e33, in C/m²": {"r²SCAN+rVV10": 0.3, "r²SCAN": 0.3, "PBEsol": 0.32, "LDA": 0.33, "methods_agree_on_the_sign": "yes"}, "the wurtzite phase's d33 with its plane clamped, in pm/V": {"r²SCAN+rVV10": 1.98, "r²SCAN": 1.95, "PBEsol": 2.26, "LDA": 2.2, "methods_agree_on_the_sign": "yes"}, "the wurtzite phase's thickness coupling kt², in %": {"r²SCAN+rVV10": 3.5, "r²SCAN": 3.4, "PBEsol": 3.9, "LDA": 3.9, "methods_agree_on_the_sign": "yes"}, "the wurtzite phase's C33, in GPa": {"r²SCAN+rVV10": -15, "r²SCAN": -16, "PBEsol": -16, "LDA": -17, "methods_agree_on_the_sign": "yes"}}, "r²SCAN+rVV10_structure_of_the_wurtzite_phase": {"cell_A": [[10.174, 0.0, 0.0], [0.0, 11.748, 0.0], [0.0, 0.0, 10.409]], "fractional_positions": {"Ga": "0.9986 0.0128 0.9989; 0.1675 0.2420 0.0000; 0.9974 0.1588 0.2514; 0.9921 0.0085 0.5039; 0.1493 0.2558 0.5025; 0.9935 0.1713 0.7521; 0.1638 0.4130 0.7540; 0.9908 0.6705 0.2590; 0.1528 0.9249 0.2581; 0.9894 0.4945 0.5114; 0.9947 0.6705 0.7449; 0.1590 0.9218 0.7505; 0.3328 0.1694 0.2645; 0.5085 0.4060 0.2618; 0.5138 0.2475 0.5014; 0.3403 0.4950 0.0100; 0.5026 0.7467 0.9979; 0.5150 0.9195 0.2591; 0.5149 0.7499 0.5064; 0.5049 0.9109 0.7459; 0.8323 0.2459 0.9989; 0.6718 0.1593 0.2598; 0.6759 0.9965 0.5054; 0.8324 0.2485 0.5052; 0.6759 0.1638 0.7472; 0.8304 0.4130 0.7515; 0.6570 0.4977 0.9990; 0.8386 0.9205 0.2587; 0.6799 0.5018 0.5069; 0.8292 0.7507 0.5078; 0.6743 0.6688 0.7509; 0.8408 0.9236 0.7464", "Lu": "0.1585 0.4085 0.2350; 0.9953 0.4958 0.9772; 0.1556 0.7582 0.0047; 0.1551 0.7540 0.4910; 0.3327 0.9986 0.0108; 0.5019 0.2547 0.0046; 0.3382 0.9988 0.4784; 0.3277 0.1632 0.7325; 0.5077 0.4178 0.7374; 0.3404 0.6725 0.2392; 0.3312 0.4933 0.4843; 0.3337 0.6687 0.7523; 0.6697 0.0003 0.9943; 0.8305 0.4106 0.2475; 0.8300 0.7573 0.9897; 0.6715 0.6682 0.2487", "N": "0.9964 0.0020 0.1901; 0.1655 0.2260 0.1897; 0.9924 0.1683 0.4411; 0.1403 0.4125 0.4420; 0.9995 0.0094 0.6911; 0.1440 0.2577 0.6898; 0.9992 0.1746 0.9412; 0.1832 0.4061 0.9524; 0.9927 0.5180 0.1838; 0.1522 0.7603 0.2191; 0.9773 0.6543 0.4488; 0.1443 0.9318 0.4416; 0.9976 0.4993 0.7072; 0.1525 0.7588 0.7032; 0.9959 0.6687 0.9283; 0.1523 0.9325 0.9384; 0.3377 0.0006 0.2293; 0.5034 0.2418 0.2153; 0.3301 0.1882 0.4570; 0.5240 0.4101 0.4538; 0.3337 0.9804 0.6918; 0.5178 0.2386 0.6892; 0.3269 0.1691 0.9406; 0.4963 0.4282 0.9431; 0.3482 0.4860 0.2089; 0.5094 0.7703 0.1835; 0.3488 0.6771 0.4517; 0.5265 0.9075 0.4448; 0.3173 0.4926 0.6911; 0.5192 0.7512 0.6925; 0.3361 0.6600 0.9707; 0.4986 0.9010 0.9322; 0.6733 0.0008 0.2046; 0.8340 0.2317 0.1880; 0.6731 0.1608 0.4480; 0.8324 0.4114 0.4568; 0.6718 0.9990 0.6960; 0.8332 0.2501 0.6929; 0.6768 0.1727 0.9331; 0.8110 0.4062 0.9422; 0.6522 0.4910 0.1870; 0.8457 0.7638 0.1975; 0.6722 0.6642 0.4555; 0.8372 0.9165 0.4491; 0.6878 0.5110 0.6926; 0.8343 0.7569 0.6985; 0.6551 0.6574 0.9418; 0.8504 0.9315 0.9311"}}, "run_times": ["one phase's search with PET-MAD, and its r²SCAN+rVV10 relaxations in our DFT code (96 atoms): 214 s on 4 vCPUs (AMD EPYC).", "one phase's search with PET-MAD, and its r²SCAN+rVV10 relaxations in our DFT code (96 atoms): 116 s on 8 vCPUs (AMD EPYC).", "one phase's r²SCAN+rVV10 relaxations in our DFT code as a clamped film, with starts and steps from PET-MAD (96 atoms): 130 s on 8 vCPUs (Intel Xeon).", "responses in our DFT code, with no result as it ran out of memory: 470 s on 16 vCPUs (AMD EPYC).", "r²SCAN+rVV10 relaxations and responses to fields and strains, for 1 phase, in our DFT code (96 atoms): 149 s on one H100.", "the phases relaxed again in r²SCAN, in our DFT code, with steps from PET-MAD (96 atoms): 626 s on 8 vCPUs (Intel Xeon).", "r²SCAN relaxations and responses to fields and strains, for 1 phase, in our DFT code (96 atoms): 7,811 s on 16 vCPUs (Intel Xeon).", "the phases relaxed again in PBEsol, in our DFT code, with steps from PET-MAD (96 atoms): 118 s on 8 vCPUs (AMD EPYC).", "PBEsol relaxations and responses to fields and strains, for 1 phase, in our DFT code (96 atoms): 6,258 s on 16 vCPUs (AMD EPYC).", "the phases relaxed again in LDA, in our DFT code, with steps from PET-MAD (96 atoms): 69 s on 8 vCPUs (AMD EPYC).", "LDA relaxations and responses to fields and strains, for 1 phase, in our DFT code (96 atoms): 4,068 s on 16 vCPUs (AMD EPYC).", "HSE06 single points in our DFT code, with a search for lower electronic states (96 atoms): 15 s on one H100."]}